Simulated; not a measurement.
{"formula": "LaNiO2", "space_group": "P4/mmm", "property": "orbital make-up of the electronic states", "method": {"name": "r²SCAN+U (U = 2.4 eV on Ni), with Löwdin's projections of the states", "program": "our DFT code", "known_error": "In our tests on eleven compounds of Cr to Ni, VASP's U, which acts on other orbitals than our DFT code's, gave the d states 1 to 9 points more of the valence edge, in one made the lowest empty state another band's, and moved the d states' centre up by up to 0.4 eV and the anion's p down by up to 0.6 in the five where those were compared, while another choice of orbitals often changes a share by 10 to 60% of itself."}, "notes": ["Our DFT code projects the states on free atoms' orbitals, made orthogonal by Löwdin's method, and our own script averages over energy, so counts and shares are approximate.", "A shell's centre is the mean energy of the middle 80% of its filled states, over all its element's atoms, and its marks are the means around their 10% and 90% points. Its count includes its share of the bonds, so a formally empty shell has one too.", "What a shell has below the lowest energy that is counted, as in the 2s bands of N, O and F, is left out, so its count can be short.", "Energies are from the Fermi level, and states are counted down to −12 eV. A shell may have gaps between its marks, so its centre is a mean and needn't be a level. Weight in a distant band can pull a mark far out, and the centre too.", "The U lowers the filled states of the shell that it acts on and raises the empty ones, so these figures depend on its size.", "Densities of states are of both spins, and are converged to about 5%, except beside narrow peaks and in dips. Those at the Fermi level are averaged over about 0.1 eV, so beside a steep edge they take in its tail.", "The rest of the states lies in shells that aren't named, such as most elements' outer s, or in no orbital, as between the atoms. Most metals' empty p shells aren't projected on, so their neighbours' counts and shares take in part of that weight.", "The d shell of La is wide enough to take in part of the neighbours' states, so its weight in the filled states and at the Fermi level can be too high.", "The f shell of La is empty in the free atom, so its count is mixed in from other states, and its weight in the filled states and at the Fermi level depends much on the projection.", "The remaining notes are on the crystal's structure and ground state.", "r²SCAN+U can choose the wrong magnetic order, or give one to a crystal that really has none."], "caution": "The crystal's structure or ground state is in some doubt; see the notes after the results.", "structure": {"cell": {"a": 3.984, "c": 3.339}, "sites": [["La", "1a", 0, 0, 0], ["Ni", "1d", 0.5, 0.5, 0.5], ["O", "2e", 0, 0.5, 0.5]], "relaxed_in": "r²SCAN+U (U = 2.4 eV on Ni)", "starting_structure": "a calculated one from the Materials Project"}, "values": {"filled_shells": {"La 5d": {"electrons_per_atom": 1.3, "centre_eV": -4.62, "lower_mark_eV": -6.6, "upper_mark_eV": -1.7}, "La 4f": {"electrons_per_atom": 0.2, "centre_eV": -3.7, "lower_mark_eV": -5.9, "upper_mark_eV": -1.5}, "Ni 3d": {"electrons_per_atom": 8.6, "centre_eV": -2.63, "lower_mark_eV": -5.5, "upper_mark_eV": -1.4}, "O 2p": {"electrons_per_atom": 4.9, "centre_eV": -4.79, "lower_mark_eV": -6.6, "upper_mark_eV": -2.3}}, "states_at_the_fermi_level_per_eV_per_atom": 0.11, "mean_states_per_eV_per_atom_in_ranges_from_the_fermi_level": {"−1.5 to 0 eV": 0.27, "−0.3 to 0 eV": 0.091, "0 to 0.3 eV": 0.069, "0 to 1.5 eV": 0.15}, "shares_at_the_fermi_level_percent": {"Ni 3d": 82, "La 5d": 8, "O 2p": 3, "La 4f": 1, "the rest": 6}, "states_at_the_fermi_level_per_eV_per_atom_of_its_element": {"La 5d": 0.035, "La 4f": 0.006, "Ni 3d": 0.35, "O 2p": 0.006}}, "ground_state": {"method": "r²SCAN+U", "program": "our DFT code", "energy_above_hull_meV_per_atom": 230, "magnetic_order": "antiferromagnetic"}, "notes_on_the_results": {"notes": ["Within 1.5 eV of the Fermi level the density of states, per eV and atom and averaged over about 0.1 eV, is highest (1.46) at the lower end of that range. Within 1.5 eV of the Fermi level it is lowest (0.066) at +0.15 eV.", "The remaining notes are on the crystal's structure and ground state.", "The lowest calculated mixture of competing phases rests on the fitted energy of Ni, with which that metal's compounds are usually off by 0.1 eV for each of its atoms, and seldom by over 0.3. Alloys and other metal-rich compounds of Ni are left out in r²SCAN+U, and one of them might lower the mixture.", "The electrons with a U may settle in several states, and this is the lowest that a search found in this cell.", "The crystal comes out as a metal with its U, which suits insulators: a U favours moments, and an order of charges or orbitals that would open a gap can be missed."]}, "run_times": {"this_property": ["Our DFT code, r²SCAN+U single point with density of states (8 atoms, 539 k-points, 2,880-point k-mesh for the density of states, spin-polarised): 16 s on 16 vCPUs (AMD EPYC)."]}}